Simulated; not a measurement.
{"material": "amorphous Ti₆₅Zr₃₅", "family": "amorphous metals", "design": {"base": "Ti", "second": "Zr", "second_percent": 35, "third": null, "third_percent": 0, "fourth": null, "fourth_percent": 0}, "nominal_atomic_percent": {"Ti": 65.0, "Zr": 35.0}, "method": "One cell of this glass, which learned potentials quenched from the melt and DFT then relaxed. One cell's values scatter about the glass's. So fast a quench leaves more disorder than a real glass has, and the composition may really crystallise or unmix. VASP then calculated the cells in r²SCAN at one k-point, without spin. A cell counts as relaxed if no force is over 0.15 eV/Å. For the moduli, our DFT code relaxed the atoms of this cell further, to a tolerance of 0.01 eV/Å, in r²SCAN at one k-point, at VASP's volume and with spin treated as in VASP. Atoms moved by up to 1.02 Å, so the moduli are of a slightly different structure from the other values'. Our DFT code then relaxed the atoms again under each of six strains, at ±1%. A cell gives no moduli if an atom then moves by over 0.15 Å. One k-point is coarse for a metal, so a finer mesh could move the moduli either way. The moduli are Voigt's averages, an upper bound. Neighbours are counted within the mean of their solid-angle shells, and their means are over the atoms. The mean bond length averages each kind of bond's median. The formation energy is from the elements' crystals and molecules, whose runs had their own cutoff and k-meshes, with no correction.", "check_against_measurements": {"summary": "Against measurements on amorphous metals, this method's mean error, and its root-mean-square error in a change, were: density 3% high and 9% (31 cases); Young's modulus 9% low and 17% (58 cases, and 2 with no value). Over amorphous materials of all sorts, they were 1% high and 2% for 50 bond lengths, and 1% high and 13% for 53 coordination numbers. No formation energy or thermal conductivity was compared. Magnetisations were compared almost only for alloys rich in Fe, Co and Ni. The spins start parallel, so a dilute alloy can keep a moment here and really be no ferromagnet, as Co₄₅Y₅₅ did, with 0.12 T. Moduli for which DFT relaxed the atoms under strain, as here, weren't compared with measurements. In those that were, a learned potential proposed how the atoms shift, which relaxes them less fully, and so gives stiffer values. So this record's method is probably further below measured moduli, on average, than that comparison shows.", "properties": {"density": {"bar": "missed, with an error in a change of 9%, against a bar of 5.5% and 80% for predicting no change", "least_change_taken_as_resolved": "10%"}, "Young's modulus": {"bar": "unchecked", "least_change_taken_as_resolved": "22%"}}}, "atoms_in_the_cell": {"Ti": 65, "Zr": 35}, "density_g_per_cm3": 5.387, "youngs_modulus_gpa": 71.822, "mean_coordination": 11.76, "mean_bond_length_angstrom": 2.995, "formation_energy_ev_per_atom": 0.138, "bulk_modulus_gpa": 99.669, "shear_modulus_gpa": 26.024, "failures": [], "structure_from_the_learned_potential": {"cubic_cell_side_angstrom": 12.472, "positions_angstrom": {"Ti": [[11.388, 10.263, 0.188], [0.368, 10.992, 7.033], [8.745, 7.019, 11.695], [2.74, 8.658, 4.702], [1.635, 9.866, 12.053], [11.366, 2.196, 11.051], [7.96, 9.706, 3.652], [3.0, 9.938, 2.374], [0.847, 11.422, 1.723], [4.25, 0.013, 2.941], [9.18, 9.76, 11.136], [4.007, 6.079, 4.612], [7.521, 0.62, 8.456], [10.305, 5.365, 3.559], [7.777, 4.678, 10.596], [6.433, 4.628, 4.734], [2.389, 11.429, 4.845], [0.765, 8.233, 6.459], [6.212, 9.731, 8.515], [1.396, 2.328, 9.705], [10.491, 10.702, 2.926], [9.616, 0.657, 6.78], [10.18, 5.49, 9.233], [3.282, 7.354, 7.153], [4.593, 0.294, 5.793], [9.088, 10.778, 8.467], [5.838, 7.657, 6.208], [0.034, 4.866, 10.74], [0.264, 10.108, 4.204], [11.036, 8.632, 7.702], [5.917, 0.793, 0.811], [5.738, 2.43, 3.009], [6.532, 6.571, 8.907], [3.354, 12.013, 0.405], [3.762, 2.316, 1.212], [0.513, 8.633, 1.814], [9.183, 0.59, 3.946], [8.953, 7.925, 9.199], [2.32, 4.256, 2.633], [7.857, 5.695, 1.443], [4.162, 8.744, 0.104], [2.108, 12.098, 8.976], [6.938, 3.641, 8.153], [2.809, 6.947, 1.915], [3.957, 10.577, 10.369], [5.033, 10.167, 4.718], [11.546, 10.475, 9.766], [9.707, 0.03, 10.665], [5.626, 10.636, 1.331], [6.7, 2.077, 10.402], [6.73, 12.146, 3.47], [4.982, 12.337, 8.659], [11.844, 0.673, 8.644], [6.61, 8.659, 10.883], [5.206, 4.241, 10.168], [0.273, 6.649, 8.728], [4.867, 5.169, 7.079], [1.494, 9.166, 9.178], [5.098, 5.112, 2.228], [10.326, 10.747, 5.735], [8.579, 1.945, 12.441], [7.434, 8.569, 1.012], [1.744, 7.188, 11.456], [11.304, 5.961, 6.418], [6.314, 3.574, 0.278]], "Zr": [[5.634, 6.388, 12.107], [8.464, 11.492, 1.101], [11.352, 3.105, 2.494], [1.009, 2.672, 0.312], [4.123, 7.76, 9.763], [9.43, 2.651, 9.074], [3.041, 4.826, 12.337], [5.325, 7.992, 2.798], [11.477, 7.727, 11.107], [10.676, 8.106, 4.604], [10.084, 4.467, 12.465], [8.351, 8.708, 6.493], [7.869, 6.885, 3.985], [1.757, 1.293, 6.633], [1.984, 4.935, 6.542], [10.949, 0.669, 1.25], [0.318, 3.559, 4.86], [4.207, 2.525, 7.988], [11.83, 0.52, 4.714], [2.685, 5.086, 9.349], [9.79, 3.311, 5.708], [3.868, 1.565, 10.909], [1.674, 1.337, 3.125], [3.497, 10.242, 7.301], [12.121, 3.562, 7.929], [0.794, 6.594, 4.026], [8.362, 5.748, 6.814], [7.016, 1.99, 5.695], [6.685, 11.6, 11.004], [0.733, 12.46, 11.384], [0.07, 5.802, 1.168], [7.166, 11.395, 6.237], [8.329, 3.197, 2.823], [3.766, 3.006, 4.865], [10.07, 7.877, 1.704]]}}, "structure_relaxed_by_dft": {"cubic_cell_side_angstrom": 12.479, "positions_angstrom": {"Ti": [[11.271, 10.31, 0.214], [0.394, 11.046, 6.979], [8.871, 7.082, 11.729], [2.575, 8.645, 4.64], [1.607, 9.861, 12.019], [11.339, 2.119, 11.328], [7.826, 9.675, 3.805], [2.957, 9.953, 2.4], [0.895, 11.465, 1.637], [4.342, 12.404, 2.948], [9.158, 9.824, 11.127], [3.939, 6.112, 4.494], [7.203, 0.988, 8.274], [10.291, 5.473, 3.638], [7.867, 4.848, 10.594], [6.354, 4.752, 4.675], [2.386, 11.393, 4.864], [0.759, 8.356, 6.554], [6.105, 9.498, 8.406], [1.369, 2.316, 9.852], [10.253, 10.712, 3.183], [9.663, 0.612, 6.985], [10.188, 5.666, 9.107], [3.275, 7.346, 7.086], [4.529, 0.293, 5.757], [8.653, 11.064, 8.652], [5.887, 7.614, 6.105], [12.449, 4.767, 10.752], [0.221, 10.276, 4.063], [11.054, 8.298, 8.002], [5.957, 0.821, 0.715], [5.739, 2.475, 2.901], [6.502, 6.571, 8.831], [3.335, 12.008, 0.293], [3.779, 2.311, 1.063], [0.525, 8.659, 1.806], [9.138, 0.678, 4.129], [8.669, 8.137, 9.217], [2.397, 4.257, 2.54], [7.877, 5.72, 1.432], [4.075, 8.712, 0.124], [2.134, 12.066, 9.007], [7.21, 3.745, 8.048], [2.774, 6.909, 1.874], [3.904, 10.478, 10.358], [4.96, 10.115, 4.805], [11.35, 10.598, 9.549], [9.607, 0.033, 10.869], [5.585, 10.644, 1.242], [7.091, 1.935, 10.693], [6.863, 12.171, 3.311], [5.015, 12.083, 8.56], [11.951, 0.689, 8.647], [6.486, 8.618, 10.903], [5.416, 4.132, 10.059], [0.501, 6.528, 8.771], [4.899, 5.154, 6.992], [1.321, 9.212, 9.203], [5.068, 5.192, 2.133], [10.344, 10.663, 6.146], [8.59, 1.964, 0.447], [7.486, 8.675, 1.038], [1.752, 7.196, 11.462], [11.527, 5.897, 6.385], [6.328, 3.622, 0.231]], "Zr": [[5.638, 6.353, 12.045], [8.523, 11.497, 1.006], [11.344, 3.303, 2.473], [1.014, 2.663, 0.362], [4.007, 7.634, 9.748], [9.56, 2.608, 9.256], [3.067, 4.764, 12.168], [5.299, 8.074, 2.745], [11.53, 7.779, 10.993], [10.851, 8.173, 4.731], [10.021, 4.462, 12.434], [8.434, 8.654, 6.527], [7.888, 7.028, 3.842], [1.804, 1.331, 6.717], [2.022, 4.914, 6.471], [10.994, 0.635, 1.635], [0.449, 3.481, 4.815], [4.495, 2.401, 7.865], [11.808, 0.542, 4.851], [2.894, 4.801, 9.218], [9.851, 3.213, 5.874], [4.107, 1.452, 10.727], [1.799, 1.269, 3.128], [3.368, 10.19, 7.301], [12.167, 3.551, 7.912], [0.707, 6.493, 3.909], [8.48, 5.756, 6.635], [6.923, 2.081, 5.583], [6.563, 11.507, 11.011], [0.664, 12.396, 11.379], [0.031, 5.92, 1.011], [7.185, 11.427, 6.198], [8.368, 3.351, 3.073], [3.763, 2.988, 4.816], [10.1, 7.978, 1.819]]}}, "run_times": ["tight r²SCAN relaxation in our DFT code, 3 runs (100 atoms): 76 to 385 s each on 16 vCPUs (AMD EPYC, Intel Xeon).", "r²SCAN relaxations in our DFT code at a strain of each sign, 14 runs (100 atoms): 62 to 268 s each on 16 vCPUs (AMD EPYC, Intel Xeon)."]}